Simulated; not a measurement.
{"formula": "AlVTe2O8", "space_group": "P2_1/c", "property": "Bader charges", "method": {"name": "r²SCAN+rVV10, with Bader's analysis of the density", "program": "our DFT code", "known_error": "In our tests on over 100 crystals, our DFT code's and VASP's mean charges of an element differed by 0.01 e in the median, and by about 0.3 e at most, in perchlorates, where our DFT code's match a calculation with all the electrons."}, "notes": ["Sites are numbered by element in the order of the structure's list, and are given only where an element's atoms differ by 0.05 e or more.", "A Bader charge is not an oxidation state: in a salt it's usually smaller, and in an alloy it also counts how the atoms share the space.", "Our own script averages the atoms' charges, and gives any maximum of the density on a bond between two like atoms of a non-metal or metalloid to those atoms.", "The values leave out spin–orbit coupling.", "The remaining notes are on the crystal's structure and ground state.", "In our tests on thirteen oxides of pentavalent V, the gap in r²SCAN was from 13% narrower than the measured one to 30% wider, and more often wider."], "structure": {"cell": {"a": 7.846, "b": 4.8, "c": 17.574, "beta": 113.23}, "sites": [["Al", "4e", 0.011, 0.2498, 0.1758], ["V", "4e", 0.2766, 0.2272, 0.4288], ["Te", "4e", 0.205, 0.6723, 0.0675], ["Te", "4e", 0.3339, 0.7373, 0.7796], ["O", "4e", 0.0332, 0.0798, 0.5796], ["O", "4e", 0.0989, 0.0449, 0.9008], ["O", "4e", 0.0991, 0.5689, 0.2501], ["O", "4e", 0.2226, 0.5675, 0.8624], ["O", "4e", 0.2342, 0.0769, 0.2148], ["O", "4e", 0.3335, 0.1094, 0.5336], ["O", "4e", 0.3738, 0.6116, 0.1795], ["O", "4e", 0.4522, 0.1234, 0.9196]], "relaxed_in": "r²SCAN+rVV10", "starting_structure": "a measured one from the Crystallography Open Database"}, "values": {"mean_charges_e": {"Al": 2.6, "V": 2.27, "Te": 2.48, "O": -1.23}, "charges_of_unlike_sites_e": {"Te1": 2.45, "Te2": 2.51, "O1": -1.34, "O2": -1.15, "O3": -1.43, "O4": -1.26, "O5": -1.37, "O6": -1.15, "O7": -1.23, "O8": -0.9}, "mean_basin_volumes_Å3": {"Al": 3.3, "V": 7.2, "Te": 16.5, "O": 13.6}}, "ground_state": {"method": "r²SCAN+rVV10", "program": "our DFT code", "energy_above_hull_meV_per_atom": 1, "magnetic_order": "none"}, "run_times": {"this_property": ["Our DFT code, r²SCAN+rVV10 single point with Bader charges (48 atoms, 70 k-points): 41 s on 16 vCPUs (AMD EPYC)."]}}